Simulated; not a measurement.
{"formula": "AgCu2MnSe4", "space_group": "I-42m", "property": "surface energy and work function", "of": {"face": "(0 0 1)", "termination": "half a plane of Cu, with 2 Se at 1.29 Å beneath it as cut"}, "method": {"name": "r²SCAN on a slab", "program": "dft", "known_error": "In our r²SCAN tests on four faces of Fe and Ni, work functions were 0.25 to 1.0 eV too low, and Fe's mean surface energy matched measurement; other magnets' are untested."}, "notes": ["The slab was started in the crystal's magnetic order, and no other was tried at the face.", "The surface stress is rough: in our test on one face of a metal, it went from 0.8 to 1.9 N/m with the mesh and the thickness.", "The moments are sizes, for each element's outermost atoms, however deep those lie. Each is within a sphere whose radius is about 0.4 of its atom's shortest bond, so a change in that bond at the face changes the value by that alone.", "The cut leaves half of one plane on each side, and a face that ends in a whole plane can have very different values.", "The cut breaks 12.5 Cu–Se (2.38 Å) bonds per nm², for the two new faces together.", "The slab is bare and stoichiometric. A learned potential (PET-OMat) chose its cut and starting positions, from which r²SCAN relaxed it. A reconstruction may have been missed, and no other thickness was tried.", "The remaining notes are on the crystal's structure and ground state.", "Without a U, r²SCAN can turn an insulating sulfide or selenide with moments into a metal, as r²SCAN did GaV₄S₈ in our tests, though most such metals had no gap in HSE06 either.", "r²SCAN can give a metal moments that are too large, or that the real one lacks, and can choose the wrong order."], "caution": "Some of these results are doubtful; see the notes after them.", "structure": {"cell": {"a": 5.647, "c": 11.184}, "sites": [["Ag", "2a", 0, 0, 0], ["Cu", "4d", 0, 0.5, 0.25], ["Mn", "2b", 0, 0, 0.5], ["Se", "8i", 0.2331, 0.2331, 0.3651]], "relaxed_in": "r²SCAN", "starting_structure": "a calculated one from the Alexandria database", "slab": {"atoms": 16, "thickness_A": 11.2, "surface_cell": {"a": 5.65, "b": 5.65, "gamma": 90.0}}}, "values": {"surface_energy_J_per_m2": 0.34, "work_function_eV": 5.77, "tensile_surface_stress_averaged_over_directions_N_per_m": -0.3, "outer_atoms_move_out_from_slab_middle_A": {"Cu": -2.69}, "moment_within_spheres_of_topmost_atoms_μB": {"Mn": 3.25}, "their_moment_within_spheres_in_the_crystal_μB": {"Mn": 3.59}}, "ground_state": {"method": "r²SCAN", "program": "dft", "energy_above_hull_meV_per_atom": 78, "magnetic_order": "ferrimagnetic"}, "notes_on_the_results": {"notes": ["Relaxing forms new Cu–Se bonds of 2.61 Å in place of severed ones.", "It moves Cu atoms by up to 2.7 Å, so the values are of a face that has rearranged, and may no longer end as it was cut.", "The atoms of so soft a crystal can stay where the learned potential left them, with forces under the limit, so the outer atoms' moves are unsure."]}, "run_times": {"this_property": ["The learned potential PET-OMat, first guess at the structure, which DFT may not use (8 atoms): 9 s on 4 vCPUs (Intel Xeon).", "The learned potential PET-OMat, screening and relaxations of candidate slabs, 3 runs (at most 96 atoms): from 44 s (1 face) to 5.7 min (12 faces) on 16 vCPUs, summing to 7.2 min.", "r²SCAN relaxation in a fixed cell, 5 runs (spin-polarised, cell with vacuum): from 35 s (16 atoms, 49 k-points, 5 steps) to 2.8 min (24 atoms, 36 k-points, 5 steps) on 16 vCPUs, summing to 9.6 min.", "r²SCAN single point, 9 runs (spin-polarised): from 32 s (8 atoms, 1,200 k-points) to 4.7 min (48 atoms, 50 k-points, cell with vacuum) on 16 vCPUs, summing to 21 min.", "Together these used 10 vCPU-hours.", "These runs were for 5 cuts of its faces together."]}}